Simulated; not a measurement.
{"formula": "YTaO4", "space_group": "I4_1/a", "property": "point defect", "of": {"defect": "Ta vacancy"}, "method": {"name": "HSE06 supercell at one k-point, with the atoms held where r²SCAN left them after a search in PBEsol, and corrected for its size", "program": "VASP 6.6.1, with our DFT code for the band gap and the permittivities, and pydefect 0.10.1 for the correction"}, "notes": ["Charges from +3 to −5 were calculated, in a supercell of 60 atoms whose images lie 9.9 Å apart. There, at one mean-value k-point, away from Γ, VASP relaxed 59 defect structures with PBEsol, and then, with r²SCAN, the best at each charge that the defect held. A relaxation stops, often at its first step in the second functional, once it is predicted to gain under 4 meV more in the first or 8 meV in the second, and that gain is counted. One that runs out of steps may have up to 50 meV left. The size correction (after Kumagai and Oba) uses a static permittivity of 15 to 21 by axis.", "Only the nearest neighbours are listed, so longer bonds may be left out.", "The remaining notes are on the crystal's structure and ground state.", "In a wide-gap oxide of Ti, V, Nb, Ta, Mo or W, the gap in r²SCAN is typically 0 to 15% below the measured edge of absorption, by our tests."], "caution": "Some of these results are doubtful; see the notes after them.", "values": {"host_band_gap_eV": 6.06, "stable_charges": null, "transition_levels": [{"charges": "+2/+1", "above_valence_band_eV": null, "below_conduction_band_eV": null}, {"charges": "+1/0", "above_valence_band_eV": null, "below_conduction_band_eV": null}, {"charges": "0/-1", "above_valence_band_eV": 2.26, "below_conduction_band_eV": 3.79}, {"charges": "-1/-2", "above_valence_band_eV": 2.34, "below_conduction_band_eV": 3.72}, {"charges": "-2/-5", "above_valence_band_eV": null, "below_conduction_band_eV": null}]}, "structure": {"origin_choice": 2, "cell": {"a": 5.198, "c": 10.96}, "sites": [["Y", "4a", 0, 0.25, 0.125], ["Ta", "4b", 0, 0.25, 0.625], ["O", "16f", 0.1793, 0.0015, 0.7156]], "relaxed_in": "r²SCAN", "starting_structure": "a guess, made by putting other elements into another crystal's structure, and relaxing or resizing it with learned potentials"}, "ground_state": {"method": "r²SCAN", "program": "our DFT code", "energy_above_hull_meV_per_atom": 15, "magnetic_order": "none"}, "notes_on_the_results": {"notes": ["VASP then ran HSE06 on nine of the defect's structures and on the perfect cell, with the atoms held. Those are the states that were stable in r²SCAN or might become so, and the hybrid hasn't tested any other charge. The valence-band top is the perfect cell's highest level, moved by r²SCAN's step from its k-point to the true top, and the gap of 6.1 eV is HSE06's by our DFT code. These values leave out spin–orbit coupling, which narrows the ground state's gap by 0.02 eV.", "The study in r²SCAN has these doubts. The closed shell at a charge of +1 came out unstable beside a stable open one, from whose structure it wasn't started. So a lower form or spin of it may have been missed, and its energy and levels aren't settled. The closed shell at a charge of −3 came out unstable beside a stable open one, from whose structure it wasn't started. So a lower form or spin of it may have been missed, and its energy and levels aren't settled. That charge may be the lowest in mid-gap, so the energy there isn't settled. With the Fermi level at the conduction-band bottom, Y on Ta's site and a distant vacancy of Y together may cost less, so there this vacancy may turn into such a pair. The hybrid ran only on its structures, so a level beside a charge of +1 and −3 isn't settled here either.", "A hybrid can put a charge's structures and spins in another order than r²SCAN does, and tends to favour bonds between anions. So any other one that r²SCAN had relaxed was to be repeated too, if by r²SCAN's differences of energy it would come within 0.2 eV of being stable in HSE06, or within 0.8 eV where it has more such bonds than r²SCAN's choice. That added three runs, at a charge of +3, +2 and −1, but none of them changes the stable states.", "As the Fermi level rises through the gap, the defect's charge seems to go from +2 to +1, then 0, then −1, then −2, then −5. (+2/+1) isn't settled, and came out 1.38 eV above the valence-band top and 4.67 eV below the conduction-band bottom. (+1/0) isn't settled, and came out 1.59 eV above the valence-band top and 4.47 eV below the conduction-band bottom. (0/−1) lies 2.26 eV above the valence-band top and 3.79 eV below the conduction-band bottom. (−1/−2) lies 2.34 eV above the valence-band top and 3.72 eV below the conduction-band bottom. (−2/−5) isn't settled, and came out 2.71 eV above the valence-band top and 3.34 eV below the conduction-band bottom. It takes more than one electron at once (negative U), and there the charge −3 lies 0.13 eV higher and −4 lies 0.65 eV higher.", "At a charge of −5, its 4 nearest O (at first 1.88 Å away) move about 0.4 Å outwards. At a charge of −2, with one unpaired electron and 93% of the atoms' spin on two O, one O atom nearby moves 1.2 Å, and then has 1 O at 1.34 Å, while one other O atom moves 0.7 Å. At a charge of −1, one O atom nearby moves 2.2 Å, into the empty site, and then has 2 O at 1.44 to 1.49 Å. At a charge of 0, with one unpaired electron and 73% of the atoms' spin on two O, one O atom nearby moves 2.2 Å, into the empty site, and then has 2 O at 1.34 to 1.39 Å. At a charge of +1, one O atom nearby moves 1.6 Å, into the empty site, and then has 2 O at 1.39 to 1.46 Å, while one other O atom moves 1.5 Å towards the site, and 4 atoms have between them formed 3 O–O bonds of 1.39 to 1.49 Å.", "At a charge of 0, HSE06 leaves a force of 1.6 eV/Å, net of any in the perfect cell, on an atom, so that state might gain up to some tenths of an eV by relaxing.", "Where this defect's charge is +3, +2, +1 or −3, an atom has left its site, or a carrier lies some way off, so the defect has no clear centre. The size correction's point charge is then put at whichever of several places, among the defect's parts, makes the correction largest. One point charge describes so extended a defect only roughly, so those energies and their levels are less sure.", "At a charge of −3 or above, the vacancy's holes can bond the anions around it in many ways. So further starting structures brought those anions together, or moved one towards the empty site. The most promising new structures, if any, were also relaxed in r²SCAN, and count where it finds them clearly lower. A still lower one isn't ruled out. At a charge of −5 the correction for the cell's size is 3.7 eV. It takes the charge as a point, and hasn't been tested here at so high a charge, so what rests on that state is less sure than usual.", "The charge −1 is stable by only 0.04 eV, which is within this method's error, so it may not be stable at all. In such a compound of Ta, HSE06's gap may be too wide as well as too narrow, and the levels' depths err with it.", "The remaining notes are on the crystal's structure and ground state.", "The crystal lies 15 meV per atom above another structure of this formula, a measured one (COD 1535553) in space group P2/c."], "on_the_method": {"known_error": "This sort of defect wasn't checked systematically, but donors' levels deeper than 0.1 eV were 0.3 eV from measured ones on average, and anion vacancies' 0.5 eV."}}, "run_times": {"this_property": ["Our DFT code, r²SCAN single point (12 atoms, 75 k-points): 7 s on 4 vCPUs (Intel Xeon).", "Our DFT code, HSE06 single point with band energies (12 atoms, 32 k-points, bands at 4 k-points): 28 s on 16 vCPUs (Intel Xeon).", "Our DFT code, r²SCAN single point with band energies (12 atoms, 128 k-points, bands at 4 k-points): 9 s on 4 vCPUs (Intel Xeon).", "Our DFT code, r²SCAN DFPT Γ-point phonons, permittivity and Born charges with their ground state (12 atoms, 75 k-points, further k-points of its own for the field's response): 15 s on 16 vCPUs (AMD EPYC).", "pydefect, finite-size charge corrections, 78 runs: 1 to 5 s each on 4 vCPUs, summing to 2.7 min.", "Its runs, timed or not, include those on the perfect crystal, and the semilocal search for the defect's structures."]}}